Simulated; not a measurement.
{"formula": "CoIrF6", "space_group": "R-3", "property": "lattice thermal conductivity", "of": {"temperature_K": 600}, "method": {"name": "the phonons' Boltzmann equation with three-phonon, four-phonon and isotope scattering but none by spins, and wave-like tunnelling between branches, on forces from r²SCAN+U", "program": "The DFT code, phono3py 4.13 and FourPhonon 1.3, with our own scripts for the force constants", "known_error": "Our test against measurement left out runs that failed such a check."}, "notes": ["Co and Ir are ordered here on sites with like surroundings, over which a real sample may mix them at random. The conductivity is the ordered model's. Scattering by disorder is left out, so the disordered alloy's may be several times lower, above all where it mixes unlike masses.", "Wavevectors q are in the reciprocal axes of the conventional cell.", "The values leave out spin–orbit coupling.", "The remaining notes are on the crystal's structure and ground state.", "With spin–orbit coupling a gap in r²SCAN+U is usually too narrow, so it needn't be nearer the real one than the gap without.", "The magnetic orders were compared without spin–orbit coupling, which is strong on Ir, and can change which is lowest.", "r²SCAN+U can choose the wrong magnetic order, or give one to a crystal that really has none."], "caution": "Some of these results are doubtful; see the notes after them.", "structure": {"cell": {"a": 5.02, "c": 13.694}, "sites": [["Co", "3a", 0, 0, 0], ["Ir", "3b", 0, 0, 0.5], ["F", "18f", -0.0098, 0.3477, 0.7512]], "relaxed_in": "r²SCAN+U (U = 2.3 eV on Co)", "starting_structure": "a calculated one from the Open Quantum Materials Database"}, "values": {"conductivity_W_per_m_K": null}, "ground_state": {"method": "r²SCAN+U", "program": "dft", "energy_above_hull_meV_per_atom": 0, "magnetic_order": "antiferromagnetic"}, "notes_on_the_results": {"notes": ["Those differ slightly, which adds to the error of any difference between the runs, and can by itself fail a check.", "The conductivity isn't settled, since the fitted force constants miss the cubic forces by 29.3%, where the limit is 25%. That is a failure of the fit, which in a magnet or a metal can come of the electrons changing their state as the atoms move.", "Its phonons' widths are on average 8.7% of their frequencies, where we trust this perturbation theory only up to 8%. The solution itself came to 3.20 W/(m K), as a mean over directions. That and the figures below may be far off, and count as no values. In our tests, crystals that were too anharmonic mostly came out at 0.4 to 0.9 times their measured conductivities, but CuI at 4 times. The force constants were fitted to the forces in 84 randomly displaced supercells, with Born charges found by perturbation theory with PBEsol+U, on the crystal as relaxed in that, with a U of 3.32 eV on Co and 2.5 eV on Ir.", "By direction, the solution came to 2.82 W/(m K) in the plane of a and b, and 3.96 along c.", "The forces are those of the antiferromagnetic state that was calculated, at 0 K. Its spins or orbitals then have less symmetry than the crystal, so the fit averages the force constants over their domains, and misses the harmonic forces by 3.4%. Heat that the spins carry is left out, and so is their scattering of phonons. That scattering would lower the lattice's part, above all where the spins are disordered. In our test at 300 K, MnF₂, MnO and MnTe, and NiO and Fe₂O₃ with a U, came out at 0.7 to 1.4 times their measured conductivities, but Cr₂O₃ at 3.4 times.", "The heat capacity is 3.17 MJ/(m³ K). In displacements as large as classical thermal motion's, the cubic forces are 27% of the harmonic ones. The strongest bonds set that figure, which says little of a loosely held atom. Over all the modes, most of which carry little heat, the phonons' widths are on average 8.7% of their frequencies. Four-phonon collisions make 16% of the scattering of those that carry the heat.", "Half of the heat is carried by phonons below 58 cm⁻¹, and nine tenths below 195, in a spectrum that reaches 631. Half is carried by free paths of over 9.3 nm, in modes that hold 2.1% of the heat capacity. Half is carried by phonons that are faster than 2.7 km/s, and half by those that live longer than 3.2 ps. These medians follow whichever modes still carry the heat, so more scattering can raise them.", "By frequency, in steps of 50 cm⁻¹ from zero, the shares of the heat are 42, 41, 4, 4, 1, 4 and 2%, with 3% above 350. By branch, counted from the lowest at each wavevector, the first 6 carry 32, 30, 21, 1, 1 and 3%, and the other 18 together 12%.", "These are the 8 modes with the largest shares of the heat on this mesh of 1,089 wavevectors, each with its number of equivalent wavevectors, its frequency, speed and lifetime, and their joint share: branch 2 at q = (1/11, 0, 0), ×6, 16 cm⁻¹, 3.3 km/s, 27 ps, 4.1%; branch 3 at q = (1/11, 0, 0), ×6, 25 cm⁻¹, 4.2 km/s, 11 ps, 2.7%; branch 1 at q = (1/11, 0, 0), ×6, 15 cm⁻¹, 2.6 km/s, 22 ps, 2.1%; branch 1 at q = (0, 1/11, 1/3), ×6, 18 cm⁻¹, 2.7 km/s, 18 ps, 1.9%; branch 3 at q = (1/11, 0, 1/3), ×6, 40 cm⁻¹, 3.8 km/s, 7.3 ps, 1.5%; branch 2 at q = (0, 1/11, 1/3), ×6, 19 cm⁻¹, 2.3 km/s, 20 ps, 1.4%; branch 2 at q = (2/11, −1/11, 1/3), ×6, 30 cm⁻¹, 3.0 km/s, 12 ps, 1.2%; branch 3 at q = (0, 0, 1/3), ×2, 30 cm⁻¹, 3.7 km/s, 14 ps, 1.2%. The modes nearest Γ also stand for the longer waves that the mesh misses, so their shares, and those of the lowest frequencies, depend on the mesh. The four-phonon rates are sampled at random, so the lifetime and share of a mode that is scattered mostly that way can be far off.", "It would be 17% higher without four-phonon scattering, the same with one isotope of each element, and 1% lower by relaxation times, which treat every collision as resisting the flow. Tunnelling between modes gives 17% of it, or 0.53 W/(m K), which is left out of the shares of the heat above. Our own correction for the longest sound waves, which phono3py's mesh samples poorly, gives 7% of the conductivity. In grains of 100 nm, whose walls scatter every phonon, it is 2.84 W/(m K), or 89% as much. That includes 0.53 W/(m K) of tunnelling, which was calculated again with the walls' scattering added to the modes' widths. Of the heat in those grains, tunnelling aside, half is carried below 61 cm⁻¹ and nine tenths below 260, and the lowest three branches carry 81%. With tunnelling, the conductivity within such a grain is 2.54 W/(m K) along a, 2.54 along b and 3.44 along c. Tunnelling isn't calculated again for the mean values without four-phonon scattering and with one isotope of each element, but is held at 0.53 W/(m K).", "By the fitted force constants, the lowest optical mode at Γ is 142 cm⁻¹, with 100% of its kinetic energy on F; and the lowest mode of the waves that double the cell, at q = (0, 1/2, 1), is 59 cm⁻¹, with 57% of its kinetic energy on Ir, 25% on F and 18% on Co. A mode can be low because its atoms are heavy, so these shares needn't show which atom is held most loosely.", "At 600 K its phonons are strongly damped. Heat then also shifts their frequencies, which is left out, and can change the value by a third or more.", "A separate calculation of its harmonic spectrum, by frozen waves, found no imaginary mode at its own wavevectors.", "The remaining notes are on the crystal's structure and ground state.", "In its magnetic order, a distortion strains the crystal by up to 1.2% and shifts atoms by up to 0.03 Å, which is averaged out in the structure that is given.", "The crystal has moments on Ir, which has no U, and in our tests on such compounds the gap in r²SCAN+U was typically a third of HSE06's."]}, "run_times": {"this_property": ["Drawing of randomly displaced supercells: 1 s on 4 vCPUs (AMD EPYC).", "r²SCAN+U single point, 86 runs (spin-polarised): from 35 s (48 atoms, 12 k-points) to 6.5 min (80 atoms, 12 k-points) on 16 vCPUs (AMD EPYC), summing to 3.5 h.", "r²SCAN+U single point, with its SCF unconverged (80 atoms, 12 k-points, spin-polarised): 14 min on 16 vCPUs (AMD EPYC).", "r²SCAN+U single point (80 atoms, 12 k-points, spin-polarised): 20 min on 32 vCPUs (AMD EPYC).", "r²SCAN+U single point (64 atoms, 12 k-points, spin-polarised): 32 min on 16 vCPUs (AMD EPYC).", "PBEsol+U single point, 4 runs (16 atoms, spin-polarised): from 8 s (24 k-points, light settings) to 12 s (54 k-points) on 4 vCPUs (AMD EPYC), summing to 41 s.", "PBEsol+U single point, 2 runs (16 atoms, spin-polarised): 15 s (192 k-points) and 15 s (200 k-points) on 16 vCPUs (AMD EPYC).", "PBEsol+U search for the lowest filling of the orbitals, 2 runs (16 atoms, 18 k-points, spin-polarised, light settings): 8 to 40 s each on 4 vCPUs (AMD EPYC).", "PBEsol+U relaxation (16 atoms, 90 k-points, spin-polarised, 8 steps): 12 s on 16 vCPUs (AMD EPYC).", "PBEsol+U single point with band energies, 2 runs (16 atoms, 200 k-points, spin-polarised): 16 s (bands at 74 k-points) and 30 s (bands at 304 k-points) on 16 vCPUs (AMD EPYC).", "PBEsol+U DFPT permittivity and Born charges with their ground state (16 atoms, 108 k-points, further k-points of its own for the field's response, spin-polarised): 3.2 min on 16 vCPUs (AMD EPYC).", "phono3py and FourPhonon, phonon Boltzmann transport with three-phonon scattering and randomly sampled four-phonon processes, after a fit of force constants to given forces (8 atoms, 1,089 three-phonon q-points): 2.9 min on 16 vCPUs (AMD EPYC).", "Together these used 81 vCPU-hours."]}}